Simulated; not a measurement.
{"formula": "RbUO2(AsO4)", "space_group": "C2/c", "property": "spin–orbit splittings at the band edges", "method": {"name": "r²SCAN with spin–orbit coupling", "program": "dft", "known_error": "In our tests on 11 semiconductors with no atom heavier than tellurium, r²SCAN's split-off energies were typically 5% under the measured ones (in Carrier and Wei, arXiv:cond-mat/0403409), while its gaps are usually too narrow, and its spin splittings have had only one test against measurement (Sakano et al., arXiv:1205.3005)."}, "notes": ["The bands, and so the gap, were made self-consistent with spin–orbit coupling, with no atom moved.", "The crystal has an inversion, which with time reversal keeps every level twofold, so no band's spins are split.", "Coordinates of k are in the reciprocal axes of the conventional cell.", "The remaining notes are on the crystal's structure and ground state.", "Where empty 5f levels set the gap, that in r²SCAN can be far narrower than a hybrid functional's, and we haven't tested it against measurement.", "With spin–orbit coupling a gap in r²SCAN is usually too narrow, so it needn't be nearer the real one than the gap without."], "values": {"r²SCAN_gap_without_the_coupling_eV": 2.56, "r²SCAN_gap_with_the_coupling_eV": 2.29, "valence_top_at": "zone-boundary point k = (0, 1, 0)", "conduction_bottom_at": "zone-boundary point k = (0, 1, 0)", "valence_spin_splitting_meV": 0, "valence_spin_splitting_coefficient_α_eV_Å": 0, "conduction_spin_splitting_meV": 0, "conduction_spin_splitting_coefficient_α_eV_Å": 0}, "structure": {"cell": {"a": 7.228, "b": 9.391, "c": 10.122, "beta": 98.66}, "sites": [["Rb", "4e", 0, 0.0504, 0.25], ["U", "4c", 0.25, 0.25, 0], ["As", "4e", 0, 0.4707, 0.25], ["O", "8f", 0.0308, 0.1576, 0.9636], ["O", "8f", 0.1386, 0.3682, 0.1695], ["O", "8f", 0.1441, 0.4274, 0.857]], "relaxed_in": "r²SCAN", "starting_structure": "a guess, made by putting other elements into another crystal's structure, and relaxing or resizing it with learned potentials"}, "ground_state": {"method": "r²SCAN", "program": "dft", "energy_above_hull_meV_per_atom": 0, "magnetic_order": "none"}, "notes_on_the_results": {"notes": ["Without the coupling, neither edge is a threefold level that lies clear of the other bands, so no split-off energy is given."]}, "run_times": {"this_property": ["r²SCAN+SOC single point with band energies (18 atoms, 30 k-points, with a search for the band edges over many further k-points): 20 s on 16 vCPUs (Intel Xeon)."]}}